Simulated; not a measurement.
{"formula": "Ba3AlN3", "space_group": "P6_3/m", "property": "band gap", "method": {"name": "HSE06, without phonons or spin–orbit coupling, but for the values that name the coupling", "program": "dft", "known_error": "In our tests on 150 semiconductors to which it gave 1 to 4 eV, HSE06 missed the measured gap by 0.3 eV on average, and was up to about 1 eV too narrow in ionic ones."}, "values": {"band_gap_eV": 1.11, "gap_type": "indirect", "valence_top_at": "K", "conduction_bottom_at": "Γ", "least_direct_gap_eV": 1.21, "least_direct_gap_at": "Γ", "band_gap_with_spin_orbit_eV": 1.11}, "structure": {"cell": {"a": 8.16, "c": 5.632}, "sites": [["Ba", "6h", 0.3623, 0.0647, 0.25], ["Al", "2c", "1/3", "2/3", 0.25], ["N", "6h", 0.1211, 0.6915, 0.25]], "relaxed_in": "r²SCAN", "starting_structure": "a calculated one from the Materials Project"}, "ground_state": {"method": "r²SCAN", "program": "dft", "energy_above_hull_meV_per_atom": 79, "band_gap_eV": 0.56, "magnetic_order": "none"}, "notes_on_the_results": {"notes": ["Spin–orbit coupling doesn't change the gap in r²SCAN on this structure, and so is taken not to change HSE06's.", "The remaining notes are on the crystal's structure and ground state.", "Another structure of this formula, one built by analogy with a form of Ca₃AlN₃, in space group P2_1/c, lies 22 meV per atom below the crystal."]}, "run_times": {"this_property": ["HSE06 single point with band energies (14 atoms, 80 k-points, bands at 3 k-points): 18 s on 16 vCPUs (AMD EPYC).", "r²SCAN+SOC single point with band energies (14 atoms, 80 k-points, with a search for the band edges over many further k-points): 13 s on 16 vCPUs (AMD EPYC).", "Together these used 8.3 vCPU-minutes.", "Of these, the runs added for a study of the band edges with spin–orbit coupling (methods run: r²SCAN+SOC) used 3.5 vCPU-minutes.", "A calculation may also rest on runs that weren't added for it."]}}